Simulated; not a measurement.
{"step": "CHCHCHCCO* → CHCHCH* + CCO*", "face": "Cu(111)", "about": "Part of a network of reactions for the thermal atomic layer deposition of Cu on itself. The slab was cut from the crystal at rev-vdW-DF2's lattice (a = 3.608 Å), and is 6.2 Å thick, with its lowest 50% of atoms held. In rev-vdW-DF2's tests of this slab with Cl, CO and an adatom, a finer k-mesh than the energies' moved an energy of adsorption by up to 0.02 eV (1.4%), a wider cell (where the site was the same) by 0.03 eV (2.2%), and more held layers by 0.04 eV (3.0%), where the percentages are of those energies' mean size.", "method": "Plane-wave PAW DFT in our DFT code. rev-vdW-DF2 made the structures and vibrations, from starts that learned potentials proposed, and r²SCAN+rVV10, optB88-vdW and RPBE are single points on those structures. optB88-vdW is close kin to rev-vdW-DF2, so their agreement shows little, and RPBE has no dispersion, so it binds large fragments too weakly. A star marks what is adsorbed. Each fragment is alone in its cell on a clean face, where a film that grows is crowded and rough. Energies are electronic, with no zero-point energy unless they say so. The slab is Cu64, with its lowest 32 atoms held, in a cell of 0.90 nm² by 22.5 Å, with a dipole correction. Its k-mesh is 2×2 shifted for structures and 4×4 shifted for energies, which are extrapolated from a Gaussian smearing of 0.2 eV. Each energy had a search for lower electronic states. rev-vdW-DF2's also tested for a magnet, and the other methods have spin only where it found one. Wavenumbers are with the slab held still, so by the reduced mass the stretch of a bond to one of its atoms is too low, by up to about half where that atom is much the lighter. Reactants and products are each at their lowest found, and apart, from runs that aren't among those timed here. Atoms count as bonded within 1.22 times the sum of their covalent radii plus 0.1 Å, and hollows of different stacking aren't told apart.", "search": "The learned potential PET-MAD began 18 scans and 40 guesses with the bonds half made, and refined the lowest, which it also tried at 24 other places. Another learned potential climbed from 32 copies of the lowest tops. DFT tried 3 of the lowest paths, and a lower one may exist. Moves between sites and conformers are taken to be faster than the step. One calculator jumped between all these structures, which is the likely cause of any warning on its trajectory's energy.", "known_errors": ["Against 15 barriers of small molecules on Ru, Rh, Ir and NiAl, derived from measurements (three are those of functionals that match molecular beams, one of them RPBE), the mean absolute error was 0.41 eV (46% of the mean size) in rev-vdW-DF2, 0.50 (55%) in r²SCAN+rVV10, 0.35 (39%) in optB88-vdW and 0.16 (18%) in RPBE. On average rev-vdW-DF2 put the 7 from the gas 0.56 eV (77%) too low, the 5 splittings on the surface 0.29 eV (31%) too low and the 3 recombinations 0.28 eV (22%) too high. In rev-vdW-DF2, 29 differences between them of over 0.2 eV (0.87 on average) were 58% off, and 86% had the right sign. So rev-vdW-DF2 missed our pass mark (0.2 eV and 25%, with differences under 50% off and 85% right in sign). RPBE met it. Trends between faces are barely tested. No measured case had a halogen, a precursor or a large ligand, or was on Mo or a silicide.", "A random 162 steps were searched again on PET-MAD alone, about three times as hard and from another seed. In rev-vdW-DF2 its top was over 0.1 eV lower (about 14% of a typical barrier) in 24, and that much higher in 11. Only 10 of the lower ones were converged saddles that lead to the products, and those were at most 0.5 eV lower.", "As a test of the program alone, VASP made r²SCAN+rVV10 single points on the same structures for 1099 steps of smaller fragments without spin. Its barriers differed from our DFT code's by a mean 0.004 eV (0.6% of their mean size), and by at most 0.03."], "outcome": "The top is a saddle that was converged on DFT's forces, with a negative curvature along its mode. DFT relaxations from its two sides gave the structures before and after it. Those could stop at 0.05 eV/Å, so either may be a shelf and no true minimum.", "top_above_the_reactants_eV": {"rev-vdW-DF2": 0.82, "r²SCAN+rVV10": 0.78, "optB88-vdW": 0.83, "RPBE": 0.8, "range": "0.05 eV, 6% of their mean size (0.05 eV without RPBE)"}, "reaction_energy_eV": {"rev-vdW-DF2": 0.24, "r²SCAN+rVV10": 0.06, "optB88-vdW": 0.25, "RPBE": 0.18, "range": "0.19 eV, 104% of their mean size (0.19 eV without RPBE)", "signs": "agree"}, "rates": {"about": "By transition-state theory, at kT/h over the highest in free energy of the top and the two sides, with no tunnelling, diffusion or count of equivalent paths. Where two fragments meet, a constant is per site, and is to be multiplied by both coverages. The adsorbate's atoms vibrate harmonically on a rigid slab, with imaginary modes and those under 50 cm⁻¹ raised to that, which understates the entropy of what is loosely bound.", "°C": [200, 300, 400], "forward": {"rev-vdW-DF2_zero_point_change_to_the_top_eV": -0.04, "rev-vdW-DF2_prefactor_over_the_top_at_300_°C_per_s": "4.8e+12", "log10_rate_constant_per_s": {"rev-vdW-DF2": [4.4, 5.9, 6.9], "r²SCAN+rVV10": [4.8, 6.2, 7.2], "optB88-vdW": [4.2, 5.7, 6.8], "RPBE": [4.6, 6.1, 7.1], "range": [0.6, 0.5, 0.4], "range_without_RPBE": [0.6, 0.5, 0.4]}}, "backward": {"rev-vdW-DF2_zero_point_change_to_the_top_eV": 0.0, "rev-vdW-DF2_prefactor_over_the_top_at_300_°C_per_s": "4.3e+12", "log10_rate_constant_per_s": {"rev-vdW-DF2": [6.4, 7.5, 8.3], "r²SCAN+rVV10": [5.0, 6.3, 7.3], "optB88-vdW": [6.4, 7.5, 8.3], "RPBE": [6.0, 7.2, 8.0], "range": [1.4, 1.2, 1.0], "range_without_RPBE": [1.4, 1.2, 1.0]}}}, "in_rev-vdW-DF2": {"apart": {"CHCHCHCCO*": "C to 3 Cu; C to 1 Cu (×2); C to 2 Cu", "CHCHCH*": "C to 3 Cu (×2); C to 1 Cu", "CCO*": "C to 3 Cu"}, "along_the_path": {"before": {"eV_against_the_top_on_the_structures_mesh": -0.82, "parting_C5–C7_Å": 1.46, "bonded": "C to 3 Cu; C to 1 Cu (×2); C to 2 Cu"}, "top": {"eV_against_the_top_on_the_structures_mesh": 0.0, "parting_C5–C7_Å": 2.15, "bonded": "C to 3 Cu (×2); C to 1 Cu (×2)"}, "after": {"eV_against_the_top_on_the_structures_mesh": -0.32, "parting_C5–C7_Å": 3.14, "bonded": "C to 3 Cu (×3); C to 1 Cu"}}, "at_the_top": {"bonds_to_the_slab_Å": {"C1–Cu(s)": [1.98, 2.18, 2.21], "C3–Cu(s)": [2.29], "C5–Cu(s)": [1.93], "C7–Cu(s)": [1.95, 2.01, 2.04]}, "own_bonds_Å": {"C1–H2": 1.1, "C1–C3": 1.41, "C3–H4": 1.1, "C3–C5": 1.43, "C5–H6": 1.09, "C7–C8": 1.32, "C8–O9": 1.17}, "bader_charge_e": -1.1, "bader_charges_e": {"C1": -0.4, "H2": 0.03, "C3": -0.05, "H4": 0.04, "C5": -0.26, "H6": 0.06, "C7": -0.28, "C8": 0.82, "O9": -1.07}, "work_function_eV": {"clean": 5.02, "with_it": 4.85}, "d_band_centre_of_the_bonded_atoms_when_clean_eV": -2.44, "largest_move_of_a_slab_atom_Å": 0.17, "wavenumbers_cm-1": "239i 44 76 130 189 244 276 305 320 388 444 524 534 622 721 832 913 1015 1091 1182 1239 1249 1365 2070 2941 2979 3050", "structure_Å": "C1 0.00 0.00 1.57; H2 -0.10 -0.90 2.20; C3 0.68 1.04 2.24; H4 1.12 0.83 3.23; C5 0.86 2.36 1.73; H6 1.37 3.07 2.38; C7 -0.95 3.45 1.35; C8 -1.21 3.56 2.64; O9 -1.48 3.69 3.78; Cu(s) -1.15 0.54 0.05; Cu(s) 0.22 -1.57 0.03; Cu(s) 1.54 0.60 0.16; Cu(s) 0.27 2.85 -0.04; Cu(s) -2.37 2.80 0.09; Cu(s) -1.06 5.05 0.11"}}, "run_times": ["a search for a fragment's poses with the learned potential PET-MAD (73 atoms): 776 s on 16 vCPUs (AMD EPYC).", "a search for a step's saddles with the learned potential PET-MAD (73 atoms): 812 s on 16 vCPUs (AMD EPYC).", "rev-vdW-DF2 search for a saddle and its ends in our DFT code, with the learned potential PET-MAD choosing the steps (73 atoms): 692 s on 16 vCPUs (Intel Xeon).", "rev-vdW-DF2 relaxation of a slab in our DFT code (64 atoms): 33 s on 16 vCPUs (AMD EPYC).", "rev-vdW-DF2 single point on a slab in our DFT code, with a search for lower electronic states, 3 runs (64 to 73 atoms): 61 to 366 s each on 16 vCPUs (AMD EPYC, Intel Xeon).", "r²SCAN+rVV10 single point on a slab in our DFT code, with a search for lower electronic states, 2 runs (64 to 73 atoms): 156 to 688 s each on 16 vCPUs (AMD EPYC, Intel Xeon).", "optB88-vdW single point on a slab in our DFT code, with a search for lower electronic states, 2 runs (64 to 73 atoms): 51 to 111 s each on 16 vCPUs (AMD EPYC, Intel Xeon).", "RPBE single point on a slab in our DFT code, with a search for lower electronic states, 2 runs (64 to 73 atoms): 42 to 49 s each on 16 vCPUs (AMD EPYC).", "searches for saddles and their ends with a learned potential, and not DFT (73 atoms): 26 s on one shared H100.", "rev-vdW-DF2 force constants of an adsorbate by finite differences in our DFT code, 2 runs (73 atoms): 425 to 987 s each on 16 vCPUs (AMD EPYC, Intel Xeon)."]}